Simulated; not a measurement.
{"material": "amorphous Al₅₁Ti₄₀Mg₉ oxide", "family": "amorphous high-κ oxides", "design": {"base": "Al", "second": "Mg", "second_percent": 9, "third": "Ti", "third_percent": 40, "fourth": null, "fourth_percent": 0, "nitrogen": 0}, "nominal_atomic_percent": {"Al": 19.21, "Mg": 3.39, "O": 62.34, "Ti": 15.07}, "method": "One cell of this glass, which learned potentials quenched from the melt and DFT then relaxed. One cell's values scatter about the glass's. Springs kept the hot anions from pairing. So fast a quench leaves more disorder than a real glass has, and the composition may really crystallise or unmix. VASP then calculated the cells in r²SCAN+rVV10 at one k-point, without spin. A cell counts as relaxed if no force is over 0.15 eV/Å. A learned potential proposes how the ions follow a strain or a field, and directions in which it slides are pinned. That can leave one cell's modulus a fifth too high. The moduli are Voigt's averages, an upper bound. Neighbours are counted within 1.32 times the cation's usual distance to its three nearest anions, and their means are over the cations. The mean bond length averages each kind of bond's median. The formation energy is from the elements' crystals and molecules, whose runs had their own cutoff and k-meshes, with no correction. The electrons' responses are plain r²SCAN's. The spectrum is of independent electrons on a finer mesh, with the empty bands raised by HSE06's shift. Tauc's line is fitted where α is 30,000 to 200,000 per cm, and no gap is given where it ends well below the cells' lowest transitions. The index is at 633 nm, from ε∞ in a finite field, with that spectrum's dispersion.", "check_against_measurements": {"summary": "Against measurements on dense films and bulk glasses of oxides and oxynitrides, this method's mean error, and its root-mean-square error in a change, were: density 1% low and 5% (45 cases); Young's modulus 18% low and 21% (29 cases); index 1% high and 3% (34 cases); dielectric constant κ 3% low and 37% (76 cases); Tauc gap 13% low and 23% (31 cases, and 1 with no value). Over amorphous materials of all sorts, they were 1% high and 2% for 50 bond lengths, and 1% high and 13% for 53 coordination numbers. No formation energy or thermal conductivity was compared.", "properties": {"density": {"bar": "met", "least_change_taken_as_resolved": "12%"}, "Young's modulus": {"bar": "missed, with an error in a change of 21% (23% among films), against a bar of 11% and 64% for predicting no change", "least_change_taken_as_resolved": "26%"}, "refractive index": {"bar": "missed, with an error in a change of 4.1% among films, against a bar of 3.5% and 19% for predicting no change", "least_change_taken_as_resolved": "7%"}, "dielectric constant κ": {"bar": "missed, with an error in a change of 37% (45% among films), against a bar of 15% and 90% for predicting no change", "least_change_taken_as_resolved": "57%"}, "Tauc gap": {"bar": "missed, with an error in a change of 23%, against a bar of 9% and 39% for predicting no change", "least_change_taken_as_resolved": "26%"}, "mean bond length": {"bar": "missed, with an error in a change of 2.7% among films, against a bar of 2% and 22% for predicting no change", "least_change_taken_as_resolved": "4%"}, "mean coordination number": {"bar": "missed, with an error in a change of 13% (15% among films), against a bar of 10% and 69% for predicting no change", "least_change_taken_as_resolved": "17%"}}}, "atoms_in_the_cell": {"Al": 18, "Mg": 4, "O": 61, "Ti": 15}, "density_g_per_cm3": 3.516, "youngs_modulus_gpa": 139.393, "mean_coordination": 5.135, "mean_bond_length_angstrom": 1.897, "formation_energy_ev_per_atom": -3.236, "static_dielectric_constant": 15.784, "refractive_index": 1.991, "tauc_gap_ev": 4.456, "bulk_modulus_gpa": 115.633, "shear_modulus_gpa": 53.65, "electronic_dielectric_constant": 3.813, "hse06_gap_between_levels_at_gamma_ev": 4.447, "failures": [], "structure_from_the_learned_potential": {"cubic_cell_side_angstrom": 10.251, "positions_angstrom": {"Al": [[1.471, 1.285, 4.389], [2.563, 6.195, 3.171], [3.252, 1.998, 6.901], [9.89, 7.537, 7.048], [2.861, 4.287, 5.261], [4.826, 6.868, 5.469], [1.939, 6.266, 7.82], [10.199, 10.115, 10.113], [9.454, 9.172, 4.972], [3.606, 6.429, 10.179], [9.714, 6.833, 10.019], [7.884, 1.498, 0.453], [8.474, 4.346, 8.966], [6.667, 6.593, 8.67], [8.94, 8.754, 2.005], [6.423, 6.969, 2.62], [3.583, 3.804, 2.093], [0.85, 1.947, 1.459]], "Mg": [[4.031, 1.857, 0.112], [6.086, 9.274, 5.161], [2.283, 8.837, 4.92], [6.984, 3.789, 3.431]], "O": [[8.073, 10.23, 1.724], [1.532, 7.75, 6.563], [6.492, 8.328, 9.248], [8.159, 7.235, 2.421], [6.364, 5.246, 2.155], [6.707, 2.466, 7.344], [4.634, 3.009, 3.379], [2.311, 4.178, 3.478], [3.279, 5.567, 1.622], [0.206, 3.726, 1.627], [1.569, 2.248, 7.626], [4.158, 2.007, 8.444], [9.446, 9.3, 6.893], [4.164, 0.229, 1.223], [8.209, 5.914, 9.9], [4.402, 9.706, 8.597], [8.829, 4.837, 3.613], [9.45, 1.761, 7.027], [0.509, 1.963, 3.173], [5.545, 6.259, 6.964], [7.69, 3.227, 10.095], [2.424, 2.796, 1.0], [5.864, 8.289, 1.608], [6.682, 4.745, 8.516], [7.858, 2.145, 4.502], [0.666, 6.095, 0.781], [2.601, 2.381, 5.199], [0.309, 6.714, 8.456], [9.763, 1.505, 0.435], [0.814, 5.962, 3.575], [5.352, 6.095, 9.984], [3.259, 7.282, 8.457], [4.733, 1.251, 6.021], [6.72, 4.219, 5.425], [9.282, 7.31, 5.388], [3.49, 8.176, 0.555], [2.833, 0.315, 3.685], [6.188, 0.831, 9.853], [1.04, 9.89, 8.752], [10.058, 8.556, 3.347], [4.175, 8.484, 5.907], [4.045, 3.804, 6.541], [8.147, 7.353, 7.748], [1.694, 4.92, 6.613], [0.055, 4.052, 9.111], [2.656, 7.986, 3.143], [5.616, 0.309, 3.671], [1.353, 0.069, 1.215], [7.195, 2.244, 2.055], [4.869, 3.513, 0.753], [7.912, 9.71, 4.434], [8.555, 0.094, 9.245], [2.495, 0.184, 6.721], [0.12, 3.355, 5.26], [3.557, 5.895, 4.722], [6.611, 9.957, 7.002], [8.85, 4.261, 7.18], [0.609, 0.012, 5.2], [9.675, 8.473, 0.421], [5.986, 7.375, 4.275], [2.56, 5.189, 9.3]], "Ti": [[3.256, 8.877, 7.53], [9.399, 6.615, 3.731], [7.331, 0.853, 3.249], [5.23, 9.162, 0.229], [0.256, 3.983, 3.453], [0.633, 0.477, 7.235], [7.796, 9.18, 8.12], [2.803, 9.389, 1.848], [5.764, 4.347, 6.896], [1.22, 4.523, 0.191], [0.409, 3.583, 7.087], [8.121, 2.767, 6.189], [5.666, 1.039, 8.06], [4.309, 1.456, 4.269], [6.276, 4.531, 0.409]]}}, "structure_relaxed_by_dft": {"cubic_cell_side_angstrom": 10.245, "positions_angstrom": {"Al": [[1.473, 1.279, 4.384], [2.568, 6.187, 3.177], [3.254, 1.995, 6.893], [9.883, 7.527, 7.048], [2.863, 4.284, 5.262], [4.827, 6.869, 5.471], [1.942, 6.265, 7.817], [10.204, 10.111, 10.11], [9.446, 9.162, 4.973], [3.608, 6.42, 10.176], [9.7, 6.836, 10.011], [7.887, 1.494, 0.451], [8.465, 4.338, 8.96], [6.654, 6.583, 8.656], [8.932, 8.75, 2.003], [6.412, 6.965, 2.616], [3.578, 3.802, 2.088], [0.85, 1.946, 1.466]], "Mg": [[4.027, 1.859, 0.107], [6.079, 9.275, 5.157], [2.293, 8.832, 4.917], [6.992, 3.787, 3.425]], "O": [[8.061, 10.222, 1.715], [1.538, 7.757, 6.57], [6.487, 8.317, 9.24], [8.145, 7.236, 2.411], [6.349, 5.24, 2.158], [6.714, 2.466, 7.33], [4.62, 3.012, 3.378], [2.309, 4.187, 3.479], [3.283, 5.569, 1.625], [0.209, 3.729, 1.628], [1.569, 2.243, 7.612], [4.158, 2.004, 8.435], [9.437, 9.287, 6.891], [4.159, 0.231, 1.212], [8.207, 5.902, 9.895], [4.389, 9.701, 8.604], [8.815, 4.84, 3.592], [9.447, 1.762, 7.02], [0.504, 1.971, 3.182], [5.55, 6.256, 6.962], [7.677, 3.214, 10.081], [2.425, 2.785, 1.008], [5.835, 8.275, 1.603], [6.678, 4.735, 8.512], [7.851, 2.145, 4.492], [0.652, 6.096, 0.786], [2.592, 2.382, 5.197], [0.311, 6.707, 8.454], [9.759, 1.508, 0.44], [0.815, 5.967, 3.574], [5.352, 6.086, 9.979], [3.266, 7.272, 8.453], [4.734, 1.244, 6.018], [6.717, 4.22, 5.411], [9.29, 7.296, 5.388], [3.469, 8.167, 0.55], [2.831, 0.317, 3.678], [6.191, 0.82, 9.84], [1.049, 9.872, 8.745], [10.045, 8.555, 3.347], [4.172, 8.484, 5.905], [4.055, 3.794, 6.527], [8.144, 7.341, 7.749], [1.698, 4.915, 6.616], [0.048, 4.037, 9.104], [2.668, 7.978, 3.147], [5.603, 0.308, 3.663], [1.352, 0.073, 1.218], [7.19, 2.245, 2.055], [4.861, 3.506, 0.755], [7.902, 9.705, 4.434], [8.569, 0.098, 9.226], [2.501, 0.187, 6.711], [0.103, 3.379, 5.26], [3.561, 5.894, 4.728], [6.605, 9.942, 6.994], [8.842, 4.262, 7.175], [0.605, 0.013, 5.203], [9.668, 8.472, 0.42], [5.987, 7.373, 4.275], [2.552, 5.186, 9.305]], "Ti": [[3.244, 8.87, 7.529], [9.392, 6.61, 3.723], [7.322, 0.849, 3.239], [5.224, 9.167, 0.22], [0.254, 3.988, 3.458], [0.638, 0.473, 7.228], [7.787, 9.168, 8.124], [2.804, 9.374, 1.843], [5.769, 4.343, 6.89], [1.207, 4.524, 0.198], [0.406, 3.588, 7.095], [8.132, 2.767, 6.17], [5.671, 1.041, 8.045], [4.306, 1.455, 4.263], [6.272, 4.521, 0.412]]}}, "run_times": ["melt and quench on the learned potential PET-MAD-S 1.6 (with VASP's single points, to correct its pressure), 6 runs (98 to 101 atoms): 6,552 to 9,661 s each on 4 vCPUs (AMD EPYC).", "r²SCAN+rVV10 relaxation in VASP, 6 runs (98 to 101 atoms): 398 to 1,717 s each on 16 vCPUs (AMD EPYC, Intel Xeon).", "r²SCAN response to a field in VASP, 4 runs (98 to 101 atoms): 1,556 to 1,748 s each on 16 vCPUs (AMD EPYC, Intel Xeon).", "r²SCAN+rVV10 force constants in VASP, 4 runs (98 to 101 atoms): 531 to 1,385 s each on 16 vCPUs (AMD EPYC, Intel Xeon).", "r²SCAN+rVV10 elastic constants in VASP, 6 runs (98 to 101 atoms): 871 to 2,352 s each on 16 vCPUs (AMD EPYC, Intel Xeon).", "HSE06 levels in VASP, 4 runs (98 to 101 atoms): 184 to 358 s each on 16 vCPUs (AMD EPYC).", "r²SCAN optical spectrum in VASP, 4 runs (98 to 101 atoms): 507 to 748 s each on 16 vCPUs (AMD EPYC)."]}